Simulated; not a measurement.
{"formula": "Sc2Ti4O9", "space_group": "Cc", "property": "phonon spectrum", "method": {"name": "harmonic phonons by finite displacements in r²SCAN+U", "program": "The DFT code for the forces and phonopy 4.13 for the interpolation, with our own scripts for the force constants and sums", "known_error": "In our tests of r²SCAN on magnetic insulators, mostly with a U, the highest optical frequency at Γ, without any longitudinal shift, was typically 1% from the measured one and at worst 35% (17 crystals), and the entropy, which lacks the spins' part, up to 22% too low (4)."}, "notes": ["The force constants are from frozen waves at 6 distinct wavevectors, on a superlattice that is at least 10 Å across.", "The LO–TO splitting is from Born charges and ε∞ found by perturbation theory with PBEsol+U, on the crystal as relaxed in PBEsol+U, with a U of 4 eV on Ti, so the longitudinal modes and the highest frequency are less sure than the rest.", "The optical frequencies at Γ are without the shift of the longitudinal modes.", "The sums over the modes are given whether or not the crystal survives to each temperature, and leave out anharmonicity, thermal expansion and the spins' part.", "An instability between the calculated wavevectors could be missed, as could a weak one to a uniform strain.", "The Debye temperature is that of a Debye spectrum with the same mean frequency, and can lie far from the usual one, which rests on the sound waves.", "The dispersion's lines are in the reciprocal axes of the conventional cell, and run from Γ up to the wave that doubles the primitive cell. A point with * is interpolated, which is least sure for the lowest branches, and can make a real mode imaginary. At ζ = 0 the longitudinal modes have their shift for that direction.", "Wavevectors q are in the reciprocal axes of the conventional cell.", "The remaining notes are on the crystal's structure and ground state.", "r²SCAN+U can choose the wrong magnetic order, or give one to a crystal that really has none.", "A U can give moments to a compound with one d electron that really has none, as it does the metal SrVO₃, and VO₂, whose ions really pair.", "With a U, an order of the d orbitals can distort a crystal far more than it really does."], "caution": "Some of these results are doubtful; see the notes after them.", "values": {"has_imaginary_modes": false, "highest_frequency_cm-1": 713, "optical_frequencies_at_gamma_cm-1": [96, 104, 107, 108, 163, 169, 185, 194, 195, 197, 200, 204, 213, 224, 245, 249, 256, 258, 263, 266, 275, 278, 285, 293, 300, 301, 302, 308, 309, 311, 317, 321, 323, 329, 331, 332, 336, 341, 343, 347, 350, 351, 356, 360, 360, 365, 370, 377, 380, 385, 387, 389, 391, 397, 400, 406, 412, 422, 423, 439, 454, 454, 455, 463, 488, 493, 504, 506, 510, 511, 513, 515, 519, 525, 528, 530, 542, 542, 546, 563, 571, 588, 638, 653, 659, 674, 678], "highest_longitudinal_frequency_at_gamma_cm-1": 713, "frequencies_at_zone_boundary_cm-1": {"q = (0, 0, 1/2)": [50, 50, 54, 54, 90, 90, 147, 147, 159, 159, 196, 196, 201, 201, 228, 228, 235, 235, 242, 242, 260, 260, 280, 280, 286, 286, 290, 290, 298, 298, 306, 306, 313, 313, 324, 324, 331, 331, 342, 342, 348, 348, 352, 352, 358, 358, 359, 359, 368, 368, 375, 375, 388, 388, 395, 395, 402, 402, 412, 412, 423, 423, 452, 452, 458, 458, 481, 481, 505, 505, 509, 509, 514, 514, 524, 524, 529, 529, 542, 542, 552, 552, 581, 581, 644, 644, 667, 667, 681, 681], "q = (1, 0, 0)": [128, 134, 138, 144, 147, 150, 156, 157, 162, 162, 172, 177, 179, 186, 192, 192, 201, 213, 228, 238, 253, 257, 263, 268, 270, 280, 280, 282, 289, 291, 293, 295, 298, 305, 307, 310, 314, 322, 327, 334, 339, 344, 348, 350, 360, 360, 364, 378, 379, 389, 390, 395, 399, 401, 408, 410, 412, 422, 428, 428, 439, 445, 447, 453, 456, 460, 463, 467, 474, 481, 486, 488, 490, 495, 496, 496, 515, 522, 582, 584, 588, 592, 597, 599, 629, 640, 648, 649, 657, 678], "q = (1, 0, 1/2)": [132, 132, 141, 141, 147, 147, 156, 156, 168, 168, 174, 174, 181, 181, 191, 191, 205, 205, 245, 245, 252, 252, 263, 263, 265, 265, 280, 280, 289, 289, 298, 298, 302, 302, 312, 312, 322, 322, 331, 331, 334, 334, 352, 352, 358, 358, 371, 371, 385, 385, 393, 393, 400, 400, 408, 408, 418, 418, 428, 428, 442, 442, 450, 450, 457, 457, 465, 465, 478, 478, 486, 486, 493, 493, 496, 496, 518, 518, 583, 583, 590, 590, 598, 598, 634, 634, 646, 646, 670, 670], "q = (1/2, 1/2, 0)": [133, 138, 141, 142, 147, 149, 154, 158, 160, 164, 169, 181, 194, 196, 200, 205, 208, 211, 221, 241, 255, 259, 263, 269, 272, 277, 279, 286, 289, 292, 293, 295, 300, 301, 304, 307, 315, 321, 324, 331, 336, 340, 344, 348, 360, 368, 373, 374, 378, 385, 388, 397, 401, 402, 410, 415, 416, 420, 428, 436, 438, 446, 450, 455, 459, 462, 466, 471, 477, 480, 482, 489, 491, 501, 506, 510, 512, 517, 563, 578, 584, 588, 599, 603, 616, 630, 633, 642, 663, 687], "q = (1/2, 1/2, 1/2)": [133, 138, 141, 142, 147, 149, 150, 158, 164, 167, 169, 178, 191, 194, 197, 202, 209, 214, 238, 243, 250, 258, 263, 265, 266, 272, 278, 280, 282, 291, 295, 300, 302, 306, 309, 313, 316, 322, 326, 327, 336, 342, 343, 347, 359, 363, 371, 373, 378, 387, 391, 397, 398, 407, 409, 414, 417, 419, 428, 436, 438, 447, 451, 454, 459, 462, 465, 471, 475, 481, 482, 488, 491, 501, 507, 510, 513, 516, 563, 579, 584, 588, 599, 603, 615, 630, 632, 644, 662, 687]}, "dispersion_cm-1": {"(ζ, 0, 0)": {"ζ = 0": [0, 0, 0, 96, 104, 107, 108, 163, 169, 185, 194, 195, 197, 200, 204, 213, 224, 245, 252, 256, 258, 263, 266, 276, 277, 286, 293, 300, 301, 306, 308, 309, 314, 317, 322, 323, 330, 331, 335, 340, 341, 347, 347, 350, 351, 357, 360, 365, 370, 372, 378, 380, 387, 388, 390, 391, 400, 400, 411, 416, 423, 433, 447, 454, 455, 462, 488, 493, 501, 504, 508, 511, 513, 515, 519, 522, 528, 529, 542, 542, 546, 561, 571, 588, 638, 647, 659, 674, 678, 710], "ζ = 1/2*": [73, 77, 111, 115, 128, 130, 148, 166, 169, 177, 186, 186, 196, 199, 207, 207, 215, 223, 237, 243, 250, 253, 261, 262, 271, 278, 281, 283, 291, 291, 297, 299, 303, 310, 313, 319, 319, 328, 331, 340, 340, 346, 351, 356, 360, 362, 370, 375, 377, 380, 386, 388, 392, 393, 400, 401, 411, 412, 420, 423, 437, 440, 446, 448, 460, 462, 472, 476, 487, 490, 493, 496, 497, 504, 512, 512, 518, 524, 558, 564, 570, 579, 586, 607, 628, 642, 648, 660, 678, 697], "ζ = 1": [128, 134, 138, 144, 147, 150, 156, 157, 162, 162, 172, 177, 179, 186, 192, 192, 201, 213, 228, 238, 253, 257, 263, 268, 270, 280, 280, 282, 289, 291, 293, 295, 298, 305, 307, 310, 314, 322, 327, 334, 339, 344, 348, 350, 360, 360, 364, 378, 379, 389, 390, 395, 399, 401, 408, 410, 412, 422, 428, 428, 439, 445, 447, 453, 456, 460, 463, 467, 474, 481, 486, 488, 490, 495, 496, 496, 515, 522, 582, 584, 588, 592, 597, 599, 629, 640, 648, 649, 657, 678]}, "(0, ζ, 0)": {"ζ = 0": [0, 0, 0, 96, 104, 107, 108, 163, 169, 185, 195, 195, 197, 200, 204, 213, 225, 245, 249, 256, 258, 263, 266, 275, 278, 285, 293, 301, 302, 303, 308, 310, 311, 317, 321, 326, 329, 332, 333, 336, 343, 345, 350, 351, 356, 360, 360, 363, 365, 373, 377, 380, 385, 389, 391, 395, 397, 406, 408, 415, 422, 439, 443, 453, 455, 463, 488, 491, 496, 506, 510, 511, 513, 515, 519, 525, 528, 530, 541, 542, 545, 563, 571, 588, 634, 653, 659, 665, 677, 711], "ζ = 1/2*": [121, 128, 141, 143, 144, 145, 159, 163, 170, 173, 178, 185, 186, 189, 197, 205, 207, 224, 226, 231, 239, 242, 246, 260, 264, 274, 280, 285, 289, 294, 304, 304, 305, 311, 316, 320, 321, 327, 328, 333, 338, 343, 353, 356, 361, 364, 366, 369, 370, 380, 386, 394, 396, 406, 413, 416, 416, 421, 427, 427, 440, 447, 448, 454, 457, 461, 465, 471, 478, 482, 486, 490, 493, 496, 498, 500, 512, 514, 571, 577, 583, 587, 596, 609, 619, 623, 638, 647, 673, 678], "ζ = 1": [128, 134, 138, 144, 147, 150, 156, 157, 162, 162, 172, 177, 179, 186, 192, 192, 201, 213, 228, 238, 253, 257, 263, 268, 270, 280, 280, 282, 289, 291, 293, 295, 298, 305, 307, 310, 314, 322, 327, 334, 339, 344, 348, 350, 360, 360, 364, 378, 379, 389, 390, 395, 399, 401, 408, 410, 412, 422, 428, 428, 439, 445, 447, 453, 456, 460, 463, 467, 474, 481, 486, 488, 490, 495, 496, 496, 515, 522, 582, 584, 588, 592, 597, 599, 629, 640, 648, 649, 657, 678]}, "(0, 0, ζ)": {"ζ = 0": [0, 0, 0, 96, 104, 107, 108, 163, 169, 185, 194, 195, 197, 200, 204, 213, 224, 245, 249, 258, 259, 264, 266, 275, 277, 286, 293, 300, 301, 302, 308, 309, 311, 317, 323, 326, 331, 332, 334, 341, 343, 347, 350, 351, 357, 357, 360, 364, 370, 370, 380, 382, 387, 387, 391, 394, 400, 403, 411, 413, 423, 423, 452, 454, 455, 463, 467, 493, 504, 505, 510, 511, 513, 515, 519, 525, 528, 529, 542, 542, 546, 560, 571, 588, 638, 653, 659, 674, 678, 695], "ζ = 1/4*": [26, 27, 45, 76, 80, 126, 131, 133, 173, 178, 189, 195, 200, 202, 217, 219, 229, 244, 246, 252, 252, 266, 275, 278, 279, 285, 293, 297, 299, 300, 306, 307, 312, 315, 323, 326, 330, 332, 338, 341, 344, 349, 350, 351, 357, 357, 360, 362, 369, 369, 377, 379, 387, 388, 393, 395, 400, 403, 412, 413, 423, 423, 452, 453, 456, 461, 473, 489, 504, 505, 510, 510, 513, 514, 521, 524, 529, 529, 542, 542, 548, 557, 574, 586, 639, 650, 662, 672, 678, 689], "ζ = 1/2": [50, 50, 54, 54, 90, 90, 147, 147, 159, 159, 196, 196, 201, 201, 228, 228, 235, 235, 242, 242, 260, 260, 280, 280, 286, 286, 290, 290, 298, 298, 306, 306, 313, 313, 324, 324, 331, 331, 342, 342, 348, 348, 352, 352, 358, 358, 359, 359, 368, 368, 375, 375, 388, 388, 395, 395, 402, 402, 412, 412, 423, 423, 452, 452, 458, 458, 481, 481, 505, 505, 509, 509, 514, 514, 524, 524, 529, 529, 542, 542, 552, 552, 581, 581, 644, 644, 667, 667, 681, 681]}}, "density_of_states": {"bin_width_cm-1": 40, "percent_of_modes": [0, 1, 2, 5, 8, 6, 7, 11, 9, 10, 8, 9, 9, 2, 5, 4, 3, 1]}, "mean_frequency_cm-1": 367, "mean_frequency_by_element_cm-1": {"Sc": 285, "Ti": 279, "O": 424}, "debye_temperature_of_the_mean_frequency_K": 704, "widest_gap_cm-1": 0, "zero_point_energy_meV_per_atom": 68.2, "vibrational_free_energy_meV_per_atom": {"50 K": 68, "100 K": 67, "200 K": 61, "298 K": 48, "600 K": -29, "1000 K": -186}, "vibrational_entropy_J_per_K_mol_atoms": {"50 K": 0.4, "100 K": 2.6, "200 K": 9.7, "298 K": 16.4, "600 K": 31.4, "1000 K": 43.6}, "isochoric_heat_capacity_J_per_K_mol_atoms": {"50 K": 1.3, "100 K": 5.9, "200 K": 14.6, "298 K": 19.0, "600 K": 23.2, "1000 K": 24.3}, "isochoric_specific_heat_at_298_K_J_per_g_K": 0.671, "mean_on_site_force_constant_N_per_m": {"Sc": 255, "Ti": 261, "O": 187}, "rms_displacement_along_one_axis_at_298_K_Å": {"Sc": 0.065, "Ti": 0.064, "O": 0.073}, "rms_displacement_along_one_axis_at_0_K_Å": {"Sc": 0.04, "Ti": 0.039, "O": 0.054}, "rms_displacement_by_axis_at_298_K_Å": {"Sc": {"a": 0.065, "b": 0.065, "c": 0.065}, "Ti": {"a": 0.063, "b": 0.063, "c": 0.065}, "O": {"a": 0.072, "b": 0.072, "c": 0.076}}}, "structure": {"cell": {"a": 9.053, "b": 5.235, "c": 14.09, "beta": 90.23}, "sites": [["Sc", "4a", 0, 0.0077, 0], ["Sc", "4a", 0.004, 0.0194, 0.2896], ["Ti", "4a", 0.174, 0.4944, 0.4586], ["Ti", "4a", 0.1755, 0.4867, 0.6618], ["Ti", "4a", 0.3366, 0.0157, 0.1276], ["Ti", "4a", 0.3434, 0.0079, 0.3306], ["O", "4a", 0.0013, 0.304, 0.8917], ["O", "4a", 0.0155, 0.3446, 0.5668], ["O", "4a", 0.1548, 0.1617, 0.3977], ["O", "4a", 0.1707, 0.2142, 0.0583], ["O", "4a", 0.1935, 0.1302, 0.7285], ["O", "4a", 0.3191, 0.3338, 0.5618], ["O", "4a", 0.3305, 0.3233, 0.2274], ["O", "4a", 0.3513, 0.342, 0.8951], ["O", "4a", 0.49, 0.1353, 0.7264]], "relaxed_in": "r²SCAN+U (U = 1.4 eV on Ti)", "starting_structure": "a calculated one from the Alexandria database"}, "ground_state": {"method": "r²SCAN+U", "program": "dft", "energy_above_hull_meV_per_atom": 24, "magnetic_order": "antiferromagnetic"}, "notes_on_the_results": {"notes": ["The zone's boundary is listed only where a wave doubles the cell. The softest mode there has 45% of its kinetic energy on Ti, 33% on O and 22% on Sc, and moves the atoms mostly along a.", "The spectrum has no gap wider than 6 cm⁻¹.", "The forces are those of its calculated antiferromagnetic order at 0 K.", "Its d or f orbitals are ordered, and how its modes split depends on which of their states the search found.", "The remaining notes are on the crystal's structure and ground state.", "The crystal's relaxation began in space group P-3c1 with 30 atoms in the primitive cell, and didn't keep that symmetry."]}, "run_times": {"this_property": ["r²SCAN+U single point, 406 runs (spin-polarised): from 61 s (60 atoms, 36 k-points) to 7.7 min (120 atoms, 18 k-points) on 16 vCPUs, summing to 19 h.", "PBEsol+U single point, 3 runs (60 atoms, spin-polarised): from 23 s (16 k-points) to 52 s (60 k-points) on 16 vCPUs (AMD EPYC), summing to 1.7 min.", "PBEsol+U search for the lowest filling of the orbitals (60 atoms, 6 k-points, spin-polarised, light settings): 2.8 min on 16 vCPUs (AMD EPYC).", "PBEsol+U relaxation (60 atoms, 16 k-points, spin-polarised, 7 steps): 51 s on 16 vCPUs (AMD EPYC).", "PBEsol+U single point with band energies, 4 runs (60 atoms, 60 k-points, spin-polarised): from 62 s (bands at 11 k-points) to 2.4 min (bands at 26 k-points) on 16 vCPUs, summing to 6.6 min.", "PBEsol+U DFPT permittivity and Born charges with their ground state (60 atoms, 24 k-points, 64-point k-mesh for the field's response in a reduced basis, spin-polarised): 18 min on 32 vCPUs (AMD EPYC).", "phonopy, phonon spectrum and thermal properties from given force constants (30 atoms): 10 s on 4 vCPUs (AMD EPYC).", "phonopy, phonon density of states from given force constants (30 atoms): 4 s on 4 vCPUs (AMD EPYC).", "phonopy, phonon dispersion from given force constants (30 atoms): 2 s on 4 vCPUs (AMD EPYC).", "Together these used 324 vCPU-hours."]}}